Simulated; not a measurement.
{"formula": "SrCa3Te4", "space_group": "Cmmm", "property": "Bader charges", "method": {"name": "r²SCAN+rVV10, with Bader's analysis of the density", "program": "our DFT code", "known_error": "In our tests on over 100 crystals, our DFT code's and VASP's mean charges of an element differed by 0.01 e in the median, and by about 0.3 e at most, in perchlorates, where our DFT code's match a calculation with all the electrons."}, "notes": ["A Bader charge is not an oxidation state: in a salt it's usually smaller, and in an alloy it also counts how the atoms share the space.", "Our own script averages the atoms' charges, and gives any maximum of the density on a bond between two like atoms of a non-metal or metalloid to those atoms.", "The values leave out spin–orbit coupling.", "The remaining notes are on the crystal's structure and ground state.", "The gap in r²SCAN+rVV10 is typically 20 to 30% too narrow, by our tests.", "With spin–orbit coupling a gap in r²SCAN+rVV10 is usually too narrow, so it needn't be nearer the real one than the gap without."], "values": {"mean_charges_e": {"Sr": 1.47, "Ca": 1.48, "Te": -1.48}, "mean_basin_volumes_Å3": {"Sr": 19.8, "Ca": 15.0, "Te": 50.3}}, "structure": {"cell": {"a": 9.095, "b": 12.858, "c": 4.545}, "sites": [["Sr", "2a", 0, 0, 0], ["Ca", "2b", 0.5, 0, 0], ["Ca", "4f", 0.25, 0.25, 0.5], ["Te", "4h", 0.2586, 0, 0.5], ["Te", "4i", 0, 0.2543, 0]], "relaxed_in": "r²SCAN+rVV10", "starting_structure": "a calculated one from the Alexandria database"}, "ground_state": {"method": "r²SCAN+rVV10", "program": "our DFT code", "energy_above_hull_meV_per_atom": 9, "magnetic_order": "none"}, "run_times": {"this_property": ["Our DFT code, r²SCAN+rVV10 single point with Bader charges (8 atoms, 128 k-points): 22 s on 4 vCPUs (AMD EPYC)."]}}